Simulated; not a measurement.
{"formula": "Zr6IrPt", "space_group": "I4/mmm", "property": "Bader charges", "method": {"name": "r²SCAN, with Bader's analysis of the density", "program": "our DFT code", "known_error": "In our tests on over 100 crystals, our DFT code's and VASP's mean charges of an element differed by 0.01 e in the median, and by about 0.3 e at most, in perchlorates, where our DFT code's match a calculation with all the electrons."}, "notes": ["Sites are numbered by element in the order of the structure's list, and are given only where an element's atoms differ by 0.05 e or more.", "A Bader charge is not an oxidation state: in a salt it's usually smaller, and in an alloy it also counts how the atoms share the space.", "Our own script averages the atoms' charges, and gives any maximum of the density on a bond between two like atoms of a non-metal or metalloid to those atoms.", "Electrons between the atoms, as in an electride, count as an atom's unless the density has a maximum there.", "The values leave out spin–orbit coupling."], "structure": {"cell": {"a": 4.739, "c": 14.601}, "sites": [["Zr", "4e", 0, 0, 0.2493], ["Zr", "8g", 0, 0.5, 0.1101], ["Ir", "2a", 0, 0, 0], ["Pt", "2b", 0, 0, 0.5]], "relaxed_in": "r²SCAN", "starting_structure": "a calculated one from the Alexandria database"}, "values": {"mean_charges_e": {"Zr": 0.64, "Ir": -2.0, "Pt": -1.87}, "charges_of_unlike_sites_e": {"Zr1": 0.05, "Zr2": 0.94}, "mean_basin_volumes_Å3": {"Zr": 18.9, "Ir": 25.6, "Pt": 24.8}}, "ground_state": {"method": "r²SCAN", "program": "our DFT code", "energy_above_hull_meV_per_atom": 84, "magnetic_order": "none"}, "run_times": {"this_property": ["Our DFT code, r²SCAN single point with Bader charges (8 atoms, 576 k-points): 37 s on 4 vCPUs (AMD EPYC)."]}}